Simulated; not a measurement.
{"formula": "SrAu3", "space_group": "Pnma", "property": "optical response and colour of a metal", "method": {"name": "r²SCAN", "program": "dft", "known_error": "In our tests on 21 metals, its reflectance near 633 nm missed the measured one by 4 percentage points in the median, but by 19 to 28 in copper, TiN and AuAl₂, and in an earlier test by 38 in VN."}, "notes": ["The spectrum is that of independent particles, without local fields or spin–orbit coupling. The free electrons' damping isn't calculated, but taken as 0.1 eV. The transitions between bands are smeared by 0.1 eV, and their lifetimes, which would smooth peaks and dips, are left out.", "A reflectance is a flat surface's at normal incidence, and the colour is that of its mirror reflection in daylight. They and ε are means over polarisations. The film is free-standing and has that mean ε, and the sunlight is AM1.5G. The sphere is far smaller than the wavelength, and a value for a range is a mean over photon energy.", "r²SCAN puts the filled d bands of Au too high, so any transitions from them begin too low, in a true metal by some tenths of an eV.", "The lowest plasmon is taken as the first energy at which ε₁ rises through zero with an ε₂ under 2, or under 5 if that zero is sharp."], "structure": {"cell": {"a": 8.121, "b": 7.741, "c": 5.85}, "sites": [["Sr", "4c", 0.0335, 0.25, 0.1244], ["Au", "4c", 0.3769, 0.25, 0.8643], ["Au", "8d", 0.1749, 0.0574, 0.5865]], "relaxed_in": "r²SCAN", "starting_structure": "a calculated one from the Alexandria database"}, "values": {"unscreened_plasma_energy_of_free_electrons_eV": 4.27, "least_unscreened_plasma_energy_over_polarisations_eV": 3.55, "polarisation_of_plasmon_and_onset": "along b", "lowest_plasmon_eV": null, "interband_onset_eV": null, "reflectance_percent": {"450 nm": 44, "550 nm": 50, "633 nm": 58, "650 nm": 59}, "permittivity_at_633_nm": {"ε1": -4.7, "ε2": 12}, "interband_ε2": {"0.5 eV": 73, "0.75 eV": 35, "1 eV": 22, "1.25 eV": 16, "1.5 eV": 15, "2 eV": 11, "3 eV": 8.3, "5 eV": 4.9}, "plasmonic_quality_−ε1/ε2_at_633_nm": 0.4, "colour_CIELAB": {"L*": 77, "a*": 4, "b*": 7, "C*": 8}, "sunlight_absorbed_by_an_opaque_piece_percent": 41, "daylight_through_a_10_nm_film_percent": 39, "width_of_hyperbolic_range_eV": 0.0, "absorption_of_a_small_sphere_in_water_um2_per_um3": {"400 to 700 nm": 26, "700 to 1350 nm": 6.9}, "mean_interband_ε2_from_800_to_2500_nm": 28}, "ground_state": {"method": "r²SCAN", "program": "dft", "energy_above_hull_meV_per_atom": 29, "magnetic_order": "none"}, "notes_on_the_results": {"notes": ["The free electrons' plasma energy is 4.27 eV (3.5 along a, 5.3 along b and 3.7 along c). The plasmon is given for light polarised along b, where the crystal conducts best. That polarisation's ε₁ first rises through zero at 7.73 eV, but with an ε₂ of 2.2 that is too damped to count as a plasmon. With such a loss a zero counts only if its width is under a fifth of its energy, and this one's width is 7.01 eV. That polarisation has no plasmon up to 23 eV.", "For light polarised along b, the ε₂ of the transitions between bands is already over 1 at 0.3 eV, the lowest energy that is looked at, so no onset is given.", "At 633 nm, by axis, ε is −1.6 + 14i along a, −10 + 7.7i along b and −2.6 + 13i along c. Depending on the polarisation, it reflects 51% along a, 71% along b and 51% along c, a contrast of 20 points.", "The absorption of a small sphere of it in water has no strong, clear peak between 0.5 and 5 eV, but rises to 83 μm² per μm³ by 5 eV. The sphere's plasmon needs ε₁ near −3.5 and a small ε₂.", "From 2.21 eV to 4.97 eV, ε₁ is negative for one polarisation and positive for another, and that is the widest of several such stretches. But to count as hyperbolic it has to be larger in size than ε₂ in both, and no such range is 0.05 eV wide. Within that stretch it comes nearest at 2.52 eV, where ε is 3.1 + 12i along a, −4.4 + 7.8i along b and −1.8 + 7.3i along c."]}, "run_times": {"this_property": ["r²SCAN single point with independent-particle optics (16 atoms, 160 k-points, 80-point k-mesh for the optics, 259 bands, k·p interpolation between the k-points): 3.2 min on 4 vCPUs (AMD EPYC)."]}}